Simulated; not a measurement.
{"title": "HBr turning OH into H₂O, on hydroxylated monoclinic HfO₂(001), with 7.6 bridging OH per nm²", "sort": "an anion's removal by an acid", "process": "chemical etching, by neutral molecules or atoms in a vacuum, with no ions, light or solvent", "equation": "*Hf + *OH + HBr(g) → *Hf–Br + H₂O(g)", "notation": "A star marks an atom that is bound to the rest of the solid, a dot a dangling bond, and (g) one molecule or atom in the gas.", "surface": "hydroxylated monoclinic HfO₂(001), with 7.6 bridging OH per nm².", "molecules": ["HBr, hydrogen bromide"], "series": [{"series": "A molecule parts over two of the surface's atoms (the proton's relay: none; the surface: hydroxylated monoclinic HfO₂(001), with 7.6 bridging OH per nm²; the atoms to which its halves are drawn: Hf and OH)", "what_changes": "the etchant", "here": "HBr"}, {"series": "A molecule parts over two of the surface's atoms (the etchant: HBr; the proton's relay: none; the atoms to which its halves are drawn: a cation and OH)", "what_changes": "the surface and its site", "here": "hydroxylated monoclinic HfO₂(001), with 7.6 bridging OH per nm²; Hf and OH"}], "method": {"slab": "The slab was cut from the bulk crystal, with 4 trilayers, of which the lowest is held. Water was split on it, at places that were sought with the learned potential PET-MAD and ranked in r²SCAN+rVV10. Its back has the same ending, which is held too. For this record DFT relaxed all but the 36 held atoms of the slab's 120 (Hf₃₂H₁₆O₇₂), in a periodic cell of 10.18 by 10.37 Å at 90° (1.06 nm²) that is 27.5 Å high.", "dft": "Plane-wave PAW DFT, with a cutoff of 540 eV (around which the plane waves fade out), the Γ point alone, Gaussian smearing of 0.01 eV and a dipole correction. Each gas is one molecule in a box, at the same cutoff. Structures were converged on r²SCAN+rVV10's own forces, to 0.03 eV/Å unless a doubt says otherwise, by our optimiser, in which a learned potential only chooses the next point. Each energy is then a single point with a search for lower electronic states, magnetic ones included. The values in HSE06-D3(BJ), rev-vdW-DF2, RPBE and ωB97M-V are such single points on r²SCAN+rVV10's structures, and not those methods' own minima or saddles. RPBE has no dispersion term, so can put a state that dispersion binds, as it does a large adsorbed molecule, far too high.", "search": "Paths were searched with the potential PET-MAD (PET-MAD-S 1.6, learned from r²SCAN without spin), with D3(BJ) added. From 7 choices of reacting atoms it relaxed 240 poses with the bonds half made, tried to climb from 6 of them to saddles, and drove the bonds from 30 other starts, and found 6 paths, repeats included. The choices were of these sorts: over two bonded atoms; over two atoms that aren't bonded. 3 of the lowest paths were then tried in DFT. A path, or another reaction altogether, may exist. Beside those counts, a second search from 26 new starts, with another learned potential, offered DFT one further path. The lowest product was also sought by a second search, from new starts.", "zero_point_terms": "They are harmonic, from the vibrations of 12 atoms at and around the reacting bonds, with all the others held.", "warnings": "The optimiser's points go through the program's interface for dynamics, which can warn of a trajectory's energy whenever the search jumps to an unrelated structure. A real change of electronic state at a given structure shows against its single point, and is then listed as a doubt."}, "known_errors": ["This sort of step hasn't been checked against measurements. Where 17 saddles from the same search were set against experiments, mostly for small molecules on silicon and metals, r²SCAN+rVV10's energy from the gas was off by 0.38 eV on average (70% of their mean size), and too low in 16.", "In a random 44 steps with a whole barrier, a harder search from another seed moved that by a mean 0.04 eV (3%), and lowered no highest saddle by over 0.05 eV, but in two it found only a barrier 0.3 or 0.5 eV (5 or 48%) higher. Of eight with a partial or stray path, it lowered one by 1.05 eV (75% of those barriers' mean). Of 11 with no barrier, it gave a saddle in one. ", "Energies are electronic ones, extrapolated to no smearing, with no zero-point, thermal or entropy terms and no spin–orbit coupling. They hold for this slab and coverage, and the slab's size wasn't varied for this case."], "reacting_bonds": {"mechanism_searched": "The molecule's Br goes to Hf. Its H goes to OH, which leaves as H₂O.", "where_the_product's_search_began": "over two bonded atoms", "bonds_to_form": ["Hf97–Br121", "O113–H122"], "bonds_to_break": ["Br121–H122"], "bonds_free_to_break_or_stay": ["O113–Hf93", "O113–Hf97"]}, "outcome": "No path for this step was found, so the barrier is unknown. The search ended thus: “It reacted in another way first.” The product is the lowest that a separate search with the potential found, relaxed by DFT.", "values": [{"quantity": "barrier", "definition": "No path was found.", "eV": null}, {"quantity": "adsorption energy", "definition": "The energy of the adsorbed complex less that of the reactants apart. It's negative where the gas binds, before it reacts. Only places near the reacting sites were searched.", "eV": {"r²SCAN+rVV10": -0.4, "HSE06-D3(BJ)": -0.44, "rev-vdW-DF2": -0.33, "RPBE": 0.05, "ωB97M-V": -0.38}, "agreement": "The slab's 4 methods with dispersion agree on the sign, and span 0.11 eV, or 27% of r²SCAN+rVV10's value. RPBE, without dispersion, has the opposite sign to r²SCAN+rVV10.", "zero_point_term_to_add_eV": {"r²SCAN+rVV10": 0.05}}, {"quantity": "reaction energy", "definition": "The energy of the products apart less that of the reactants apart. It's negative where the step releases energy.", "eV": {"r²SCAN+rVV10": 0.13, "HSE06-D3(BJ)": -0.07, "rev-vdW-DF2": 0.15, "RPBE": 0.2, "ωB97M-V": 0.11}, "agreement": "The slab's 4 methods with dispersion disagree on the sign, and span 0.22 eV, or 169% of r²SCAN+rVV10's value. RPBE, without dispersion, has the same sign as r²SCAN+rVV10.", "zero_point_term_to_add_eV": {"r²SCAN+rVV10": 0.05}}], "states": {"about": "All of these are r²SCAN+rVV10's, unless a key names another method. An atom's number is its place in the cell, and a bonded neighbour is any atom within about 1.3 times the sum of the covalent radii, which at a saddle can be a mere contact. Energies count from the surface before the step, with any arriving gas far away. Stiff vibrations are the harmonic ones above 1300 cm⁻¹, of the atoms around the reacting bonds alone. A slab's gap and edges are those of the whole thin slab at its k-points, surface states and underside included, so they aren't the material's own. Where a molecule has no bound empty level, its LUMO is a state of its box. The dipole is the whole cell's, and is positive where its positive end is on top.", "in_order": [{"state": "the surface before the step", "is": "a minimum", "lengths_Å": {"O113–Hf93": 2.2, "O113–Hf97": 2.13}, "stiff_vibrations_per_cm": [3488, 3847], "bonded_neighbours_Å": {"Hf93": "O105 2.01, O90 2.05, O103 2.18, O113 2.20, O85 2.20, O78 2.21, O82 2.27", "Hf97": "O108 1.96, O91 2.05, O85 2.07, O113 2.13, O102 2.15, O84 2.20", "O113": "H118 0.96, Hf97 2.13, Hf93 2.20"}, "bader_charges_e": {"Hf93": 2.72, "Hf97": 2.69, "O113": -1.29}, "gap_eV": {"r²SCAN+rVV10": 4.83, "HSE06-D3(BJ)": 5.98}, "band_edges_from_the_vacuum_eV": {"r²SCAN+rVV10": {"highest_filled": -7.09, "lowest_empty": -2.26}, "HSE06-D3(BJ)": {"highest_filled": -7.83, "lowest_empty": -1.85}}, "dipole_e_Å": -0.01}, {"state": "the arriving gas", "is": "a molecule of HBr", "lengths_Å": {"Br121–H122": 1.42}, "stiff_vibrations_per_cm": [2637], "bonded_neighbours_Å": {"Br121": "H122 1.42", "H122": "Br121 1.42"}, "bader_charges_e": {"Br121": -0.13, "H122": 0.13}, "homo_lumo_gap_eV": {"r²SCAN+rVV10": 6.8, "HSE06-D3(BJ)": 7.31}}, {"state": "the adsorbed complex", "is": "a minimum off the path, the lowest that was found with the gas whole, which may lie at another site", "energy_eV": -0.4, "lengths_Å": {"Br121–H122": 1.44, "H122–Hf93": 2.98, "Br121–H117": 2.65}, "stiff_vibrations_per_cm": [2391, 3506, 3802], "bonded_neighbours_Å": {"Hf93": "O105 2.01, O90 2.04, O103 2.18, O85 2.20, O78 2.21, O113 2.24, O82 2.26", "H117": "O114 0.96", "Br121": "H122 1.44", "H122": "Br121 1.44"}, "bader_charges_e": {"Hf93": 2.72, "H117": 0.61, "Br121": -0.2, "H122": 0.2, "sum over the atoms from the gas": 0.0}, "gap_eV": {"r²SCAN+rVV10": 4.82, "HSE06-D3(BJ)": 5.98}, "dipole_e_Å": -0.1}, {"state": "the surface after the step", "is": "a minimum", "lengths_Å": {"Hf97–Br121": 2.69}, "stiff_vibrations_per_cm": [3544], "bonded_neighbours_Å": {"Hf93": "O105 1.99, O90 2.01, O103 2.17, O85 2.18, O78 2.21, O82 2.26, Br121 2.98", "Hf97": "O108 1.96, O91 2.02, O85 2.05, O102 2.15, O84 2.20, Br121 2.69", "Br121": "Hf97 2.69, Hf93 2.98"}, "bader_charges_e": {"Hf93": 2.69, "Hf97": 2.63, "Br121": -0.66}, "gap_eV": {"r²SCAN+rVV10": 4.08, "HSE06-D3(BJ)": 5.05}, "band_edges_from_the_vacuum_eV": {"r²SCAN+rVV10": {"highest_filled": -6.76, "lowest_empty": -2.68}, "HSE06-D3(BJ)": {"highest_filled": -7.31, "lowest_empty": -2.27}}, "dipole_e_Å": -0.25, "other_bonds_since_the_reactants": "Hf93–Br121 formed"}, {"state": "the leaving gas", "is": "a molecule of H₂O", "lengths_Å": {"O113–H122": 0.96}, "stiff_vibrations_per_cm": [1642, 3811, 3912], "bonded_neighbours_Å": {"O113": "H122 0.96, H118 0.96", "H122": "O113 0.96"}, "bader_charges_e": {"O113": -1.13, "H122": 0.57}, "homo_lumo_gap_eV": {"r²SCAN+rVV10": 7.22, "HSE06-D3(BJ)": 7.97}}]}, "structures": {"about": "Positions in Å of the reacting groups and the atoms that hold them, with the vacuum along +z. The minima and saddles are r²SCAN+rVV10's. The slab is periodic in its plane, so two bonded atoms may be printed a cell apart.", "the surface before the step": "O78 5.95 8.69 13.63; O82 7.80 6.47 14.17; O84 7.80 11.65 14.17; O85 8.26 9.13 14.44; O90 5.00 6.94 15.27; O91 10.09 12.13 15.27; Hf93 6.77 7.94 15.54; Hf97 8.84 10.58 15.79; O102 10.66 9.58 16.34; O103 5.57 9.58 16.34; O105 7.49 6.48 16.72; O108 7.49 11.66 16.72; O113 8.01 9.03 17.00; H118 8.54 8.39 17.47", "the surface after the step": "O78 5.97 8.66 13.61; O82 7.80 6.47 14.16; O84 7.83 11.65 14.16; O85 8.26 9.12 14.57; O90 4.99 6.94 15.24; O91 10.08 12.18 15.28; Hf93 6.73 7.90 15.54; Hf97 8.89 10.63 15.81; O102 10.77 9.66 16.15; O103 5.61 9.58 16.32; O105 7.39 6.40 16.66; O108 7.46 11.66 16.69; Br121 8.29 8.97 17.84"}, "run_times": ["search for the step's paths with the learned potential PET-MAD and D3(BJ), 2 runs (122 atoms): 3,534 to 3,598 s each on 16 vCPUs (AMD EPYC).", "starts for a second search with the learned potential PET-MAD and D3(BJ), 2 runs (122 atoms): 233 to 365 s each on 8 vCPUs (AMD EPYC).", "searches for saddles and their ends with a learned potential, and not DFT, 2 runs (122 atoms): 58 to 116 s each on one shared H100.", "single points on a second search's paths with the learned potential PET-MAD and D3(BJ), 2 runs (122 atoms): 59 to 132 s each on 4 vCPUs (AMD EPYC, Intel Xeon).", "r²SCAN+rVV10 relaxation, with the learned potential PET-MAD choosing the steps, 8 runs (119 to 122 atoms): 47 to 88 s each on 16 vCPUs (AMD EPYC, AMD EPYC 9755, Intel Xeon).", "r²SCAN+rVV10 single point, with a search for lower electronic states, 8 runs (119 to 122 atoms): 97 to 268 s each on 16 vCPUs (AMD EPYC, Intel Xeon, Intel Xeon 6975P-C).", "r²SCAN+rVV10 relaxation of a molecule in the DFT code, with the learned potential PET-MAD choosing the steps, 2 runs (2 to 3 atoms): 13 to 26 s each on 8 vCPUs (AMD EPYC).", "r²SCAN+rVV10 single point of a molecule in the DFT code, with a search for lower electronic states, 2 runs (2 to 3 atoms): 16 to 22 s each on 8 vCPUs (AMD EPYC).", "r²SCAN+rVV10 search for saddles and their ends in the DFT code, with the learned potential PET-MAD choosing the steps, 2 runs (122 atoms): 2,168 to 2,932 s each on 16 vCPUs (AMD EPYC, Intel Xeon).", "search for the lowest product with the learned potential PET-MAD and D3(BJ) (122 atoms): 643 s on 16 vCPUs (AMD EPYC).", "first guesses at the step's saddles with the learned potential PET-MAD and D3(BJ) (122 atoms): 230 s on 16 vCPUs (Intel Xeon).", "relaxations with a learned potential, and not DFT (119 atoms): 21 s on one shared H100.", "checks of the proposed structures with the learned potential PET-MAD and D3(BJ) (122 atoms): 34 s on 8 vCPUs (Intel Xeon).", "relaxations with the learned potential PET-MAD and D3(BJ) (119 atoms): 50 s on 8 vCPUs (AMD EPYC).", "rev-vdW-DF2 single point of a molecule in the DFT code, with a search for lower electronic states, 2 runs (2 to 3 atoms): 11 to 14 s each on 8 vCPUs (AMD EPYC).", "RPBE single point of a molecule in the DFT code, with a search for lower electronic states, 2 runs (2 to 3 atoms): 6 to 9 s each on 8 vCPUs (AMD EPYC).", "HSE06-D3(BJ) single point of a molecule in the DFT code, with a search for lower electronic states, 2 runs (2 to 3 atoms): 13 to 17 s each on 8 vCPUs (AMD EPYC).", "ωB97M-V single point of a molecule in the DFT code, with a search for lower electronic states, 2 runs (2 to 3 atoms): 33 to 45 s each on 8 vCPUs (AMD EPYC).", "rev-vdW-DF2 single point, with a search for lower electronic states, 4 runs (119 to 122 atoms): 56 to 82 s each on 16 vCPUs (AMD EPYC).", "RPBE single point, with a search for lower electronic states, 4 runs (119 to 122 atoms): 50 to 64 s each on 16 vCPUs (AMD EPYC).", "HSE06-D3(BJ) single point, with a search for lower electronic states, 3 runs (119 to 122 atoms): 16 to 19 s each on one H200.", "ωB97M-V single point, with a search for lower electronic states, 3 runs (119 to 122 atoms): 39 to 46 s each on one H200.", "r²SCAN+rVV10 force constants by finite differences in the DFT code, 4 runs (119 to 122 atoms): 432 to 967 s each on 16 vCPUs (AMD EPYC).", "r²SCAN+rVV10 force constants by finite differences in the DFT code, 2 runs (2 to 3 atoms): 20 to 52 s each on 8 vCPUs (AMD EPYC).", "HSE06-D3(BJ) single point, with a search for lower electronic states (122 atoms): 18 s on one H100.", "ωB97M-V single point, with a search for lower electronic states (122 atoms): 42 s on one H100."]}